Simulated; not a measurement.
{"formula": "NiInIO6", "space_group": "P4_2nm", "property": "altermagnetism and spin splitting", "method": {"name": "r²SCAN", "program": "dft", "known_error": "Its classing of a given order agreed with a second analysis for all 137 antiferromagnets in our tests, so it is as sure as the calculated order and structure."}, "notes": ["These values belong to the calculated collinear order, which may well not be the real one, and another order would have others.", "In the calculated order, spins are opposed in half of the Ni–Ni pairs at 4.72 Å and in half at 5.72 Å. The real crystal's pattern can be another.", "The values leave out spin–orbit coupling.", "The remaining notes are on the crystal's structure and ground state.", "r²SCAN can choose the wrong magnetic order, or give one to a crystal that really has none."], "caution": "The crystal's structure or ground state is in some doubt; see the notes after the results.", "structure": {"cell": {"a": 4.716, "c": 9.305}, "sites": [["Ni", "2a", 0, 0, 0], ["In", "2a", 0, 0, 0.3293], ["I", "2a", 0, 0, 0.6655], ["O", "4c", 0.1821, 0.1821, 0.8217], ["O", "4c", 0.1924, 0.1924, 0.5162], ["O", "4c", 0.2162, 0.2162, 0.161]], "relaxed_in": "r²SCAN", "starting_structure": "a calculated one from the Alexandria database"}, "values": {"is_altermagnet": false, "largest_spin_moment_within_a_sphere_μB": 1.65, "best_other_order_less_best_altermagnet_meV_per_magnetic_atom": -15}, "ground_state": {"method": "r²SCAN", "program": "dft", "energy_above_hull_meV_per_atom": 2, "magnetic_order": "antiferromagnetic"}, "notes_on_the_results": {"notes": ["It isn't an altermagnet, since a translation takes one spin's atoms to the other's, which makes the two spins' bands the same at every k-point. Of the orders that were searched, the best altermagnet lies 15 meV per Ni higher. That compares the best order of each sort on the structure and k-points of the search's rougher runs, and so leaves out what each gains by relaxing.", "The remaining notes are on the crystal's structure and ground state.", "Without a U, the gap in r²SCAN of a compound with moments on an open d shell can be several times too narrow."]}}